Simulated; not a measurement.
{"formula": "Ti4TaNb2", "space_group": "P-1", "property": "electric field gradients and quadrupole couplings", "method": {"name": "r²SCAN", "program": "dft", "known_error": "In our tests on 74 crystals, 83 quadrupole couplings of various elements lay typically 10% from the measured ones, and within 25% four times in five, though small ones can be far off."}, "notes": ["The gradients are for atoms at rest. Vzz is the tensor's principal value of largest size. A coupling is the size of eQVzz/h, for the isotope's tabulated quadrupole moment Q (Stone, IAEA, INDC(NDS)-0833, 2021). A site's number counts its element's sites in the structure's order.", "Spin–orbit coupling is left out, which can move the gradients at and beside Ta. In our tests it moved some heavy elements' by next to nothing, and Bi's in Bi₂Se₃ by over half."], "caution": "Some of these results are doubtful; see the notes after them.", "values": {"sites": {"Ti1": {"Vzz_1e21_V_per_m2": 1.4, "asymmetry": 0.71, "isotope": "49Ti", "quadrupole_coupling_size_MHz": 8.35, "highest_NQR_line_MHz": 1.69}, "Ti2": {"Vzz_1e21_V_per_m2": 1.37, "asymmetry": 0.8, "isotope": "49Ti", "quadrupole_coupling_size_MHz": 8.2, "highest_NQR_line_MHz": 1.64}, "Ta": {"Vzz_1e21_V_per_m2": 4.23, "asymmetry": 0.72, "isotope": "181Ta", "quadrupole_coupling_size_MHz": 325, "highest_NQR_line_MHz": 65.7}, "Nb": {"Vzz_1e21_V_per_m2": -3.9, "asymmetry": 0.52, "Vzz_axis": "at 87° to its shortest bond (to Nb)", "isotope": "93Nb", "quadrupole_coupling_size_MHz": 30.2, "highest_NQR_line_MHz": 4.92}}}, "structure": {"cell": {"a": 2.864, "b": 7.068, "c": 7.088, "alpha": 118.54, "beta": 94.49, "gamma": 98.36}, "sites": [["Ti", "2i", 0.3346, 0.7119, 0.1488], ["Ti", "2i", 0.3388, 0.5801, 0.7117], ["Ta", "1a", 0, 0, 0], ["Nb", "2i", 0.1069, 0.8587, 0.5676]], "relaxed_in": "r²SCAN", "starting_structure": "a calculated one from the Alexandria database"}, "ground_state": {"method": "r²SCAN", "program": "dft", "energy_above_hull_meV_per_atom": 57, "magnetic_order": "none"}, "notes_on_the_results": {"notes": ["By Löwdin's projections, Nb's d orbitals hold 4.59 electrons, and dxy + dx²−y² − (dxz + dyz)/2 − dz² is +0.06, with z along the axis of Vzz. These counts move charge from anions to cations, so they compare only between sites with like neighbours, and to about 0.03 electron. A positive imbalance makes Vzz more positive, but uneven p orbitals, which aren't counted, often outweigh it.", "At Ti1, Ti2 and Ta, a coarser mesh of k-points may change the gradient by up to a quarter, or by 0.04 × 10²¹ V/m² where it is small.", "Where the asymmetry is near 1, Vzz's sign and axis say little."]}, "run_times": {"this_property": ["r²SCAN single point with electric field gradients, 2 runs (7 atoms): 21 s (1,584 k-points) and 51 s (3,840 k-points) on 16 vCPUs (AMD EPYC).", "r²SCAN single point (7 atoms, 833 k-points): 11 s on 16 vCPUs (AMD EPYC).", "Together these used 22 vCPU-minutes."]}}